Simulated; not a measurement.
{"formula": "Sr3Pt7Sn2", "space_group": "R-3m", "property": "Bader charges", "method": {"name": "r²SCAN, with Bader's analysis of the density", "program": "our DFT code", "known_error": "In our tests on over 100 crystals, our DFT code's and VASP's mean charges of an element differed by 0.01 e in the median, and by about 0.3 e at most, in perchlorates, where our DFT code's match a calculation with all the electrons."}, "notes": ["Sites are numbered by element in the order of the structure's list, and are given only where an element's atoms differ by 0.05 e or more.", "A Bader charge is not an oxidation state: in a salt it's usually smaller, and in an alloy it also counts how the atoms share the space.", "Our own script averages the atoms' charges, and gives any maximum of the density on a bond between two like atoms of a non-metal or metalloid to those atoms.", "Electrons between the atoms, as in an electride, count as an atom's unless the density has a maximum there.", "The values leave out spin–orbit coupling."], "structure": {"cell": {"a": 5.725, "c": 26.108}, "sites": [["Sr", "3a", 0, 0, 0], ["Sr", "6c", 0, 0, 0.1416], ["Pt", "3b", 0, 0, 0.5], ["Pt", "18h", 0.1647, 0.8353, 0.4149], ["Sn", "6c", 0, 0, 0.3317]], "relaxed_in": "r²SCAN", "starting_structure": "a calculated one from the Alexandria database"}, "values": {"mean_charges_e": {"Sr": 1.4, "Pt": -0.79, "Sn": 0.66}, "charges_of_unlike_sites_e": {"Pt1": -0.64, "Pt2": -0.82}, "mean_basin_volumes_Å3": {"Sr": 17.7, "Pt": 22.7, "Sn": 17.3}}, "ground_state": {"method": "r²SCAN", "program": "our DFT code", "energy_above_hull_meV_per_atom": 73, "magnetic_order": "none"}, "run_times": {"this_property": ["Our DFT code, r²SCAN single point with Bader charges (12 atoms, 392 k-points): 27 s on 4 vCPUs (Intel Xeon)."]}}